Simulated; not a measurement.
{"material": "amorphous In₆₂Ge₂₅Al₈Sn₅ oxide", "family": "amorphous oxide semiconductors", "design": {"base": "In", "second": "Sn", "second_percent": 5, "third": "Al", "third_percent": 8, "fourth": "Ge", "fourth_percent": 25}, "nominal_atomic_percent": {"Al": 3.02, "Ge": 9.43, "In": 23.4, "O": 62.26, "Sn": 1.89}, "method": "One cell of this glass, which learned potentials quenched from the melt and DFT then relaxed. One cell's values scatter about the glass's. Springs kept the hot anions from pairing. So fast a quench leaves more disorder than a real glass has, and the composition may really crystallise or unmix. VASP then calculated the cells in r²SCAN+rVV10 at one k-point, without spin. A cell counts as relaxed if no force is over 0.15 eV/Å. A learned potential proposes how the ions follow a strain or a field, and directions in which it slides are pinned. That can leave one cell's modulus a fifth too high. The moduli are Voigt's averages, an upper bound. Neighbours are counted within 1.32 times the cation's usual distance to its three nearest anions, and their means are over the cations. The mean bond length averages each kind of bond's median. The formation energy is from the elements' crystals and molecules, whose runs had their own cutoff and k-meshes, with no correction. The electrons' responses are plain r²SCAN's. The spectrum is of independent electrons on a finer mesh, with the empty bands raised by HSE06's shift. Tauc's line is fitted where α is 30,000 to 200,000 per cm, and no gap is given where it ends well below the cells' lowest transitions. The index is at 633 nm, from ε∞ in a finite field, with that spectrum's dispersion.", "check_against_measurements": {"summary": "Against measurements on dense films and bulk glasses of oxides and oxynitrides, this method's mean error, and its root-mean-square error in a change, were: density 1% low and 5% (45 cases); Young's modulus 18% low and 21% (29 cases); index 1% high and 3% (34 cases); dielectric constant κ 3% low and 37% (76 cases); Tauc gap 13% low and 23% (31 cases, and 1 with no value). Over amorphous materials of all sorts, they were 1% high and 2% for 50 bond lengths, and 1% high and 13% for 53 coordination numbers. No formation energy or thermal conductivity was compared.", "properties": {"density": {"bar": "met", "least_change_taken_as_resolved": "12%"}, "Young's modulus": {"bar": "missed, with an error in a change of 21% (23% among films), against a bar of 11% and 64% for predicting no change", "least_change_taken_as_resolved": "26%"}, "refractive index": {"bar": "missed, with an error in a change of 4.1% among films, against a bar of 3.5% and 19% for predicting no change", "least_change_taken_as_resolved": "7%"}, "dielectric constant κ": {"bar": "missed, with an error in a change of 37% (45% among films), against a bar of 15% and 90% for predicting no change", "least_change_taken_as_resolved": "57%"}, "mean bond length": {"bar": "missed, with an error in a change of 2.7% among films, against a bar of 2% and 22% for predicting no change", "least_change_taken_as_resolved": "4%"}, "mean coordination number": {"bar": "missed, with an error in a change of 13% (15% among films), against a bar of 10% and 69% for predicting no change", "least_change_taken_as_resolved": "17%"}}}, "atoms_in_the_cell": {"Al": 3, "Ge": 9, "In": 23, "O": 61, "Sn": 2}, "density_g_per_cm3": 6.024, "youngs_modulus_gpa": 100.398, "mean_coordination": 5.297, "mean_bond_length_angstrom": 2.053, "formation_energy_ev_per_atom": -1.872, "bulk_modulus_gpa": 97.339, "shear_modulus_gpa": 37.798, "failures": [], "structure_from_the_learned_potential": {"cubic_cell_side_angstrom": 10.818, "positions_angstrom": {"Al": [[7.535, 8.41, 5.442], [6.583, 4.133, 10.154], [2.345, 3.526, 9.13]], "Ge": [[9.666, 6.645, 10.423], [2.204, 0.594, 7.812], [5.966, 2.538, 5.815], [2.239, 10.015, 3.469], [7.727, 0.959, 3.673], [3.595, 2.204, 3.551], [8.16, 10.744, 10.033], [0.461, 7.001, 6.589], [8.882, 7.575, 2.617]], "In": [[4.94, 5.083, 7.32], [10.071, 9.87, 5.088], [8.254, 5.054, 7.261], [10.704, 2.494, 6.832], [2.625, 1.583, 0.408], [9.778, 3.01, 9.788], [3.971, 4.712, 1.34], [2.436, 7.829, 0.985], [5.35, 9.296, 3.282], [3.084, 6.528, 4.143], [8.179, 4.19, 1.93], [0.291, 2.187, 3.523], [4.925, 9.403, 6.836], [10.136, 5.343, 4.352], [6.029, 6.927, 1.205], [5.334, 1.475, 8.615], [0.126, 9.018, 8.807], [7.883, 0.412, 6.832], [6.249, 5.805, 4.538], [3.213, 6.966, 8.937], [0.731, 4.962, 1.406], [7.06, 7.628, 8.448], [5.913, 1.521, 1.215]], "O": [[1.033, 0.017, 8.995], [6.558, 5.162, 8.729], [7.36, 6.745, 6.235], [0.964, 1.284, 1.599], [3.088, 1.788, 9.055], [1.308, 7.217, 8.102], [4.953, 2.986, 7.258], [1.454, 9.472, 1.939], [5.565, 2.71, 10.257], [2.271, 6.024, 2.214], [7.058, 7.812, 2.818], [0.204, 7.794, 10.611], [7.598, 1.076, 8.817], [9.006, 3.24, 7.846], [7.29, 9.189, 7.077], [3.017, 8.788, 10.03], [3.207, 8.665, 3.969], [5.808, 0.795, 6.498], [4.85, 6.012, 2.896], [10.399, 6.55, 2.641], [2.992, 10.086, 7.006], [4.903, 7.384, 7.785], [6.124, 4.865, 0.885], [3.142, 4.886, 8.416], [4.54, 8.579, 1.535], [8.453, 6.613, 0.928], [0.899, 10.778, 4.246], [4.117, 2.646, 1.884], [7.963, 10.22, 4.805], [6.224, 0.283, 2.999], [8.888, 9.318, 9.379], [6.68, 4.234, 5.968], [3.769, 6.348, 0.065], [7.428, 2.319, 2.415], [10.521, 5.085, 10.466], [9.898, 0.555, 6.558], [10.541, 8.609, 6.713], [4.355, 5.713, 5.475], [0.718, 2.999, 8.804], [8.148, 3.626, 10.747], [10.386, 3.386, 5.014], [8.891, 6.635, 8.846], [7.61, 1.981, 5.137], [1.222, 6.597, 5.066], [5.741, 8.511, 5.093], [6.782, 10.591, 0.292], [10.097, 5.71, 6.45], [4.96, 2.799, 4.403], [3.511, 0.425, 3.465], [10.235, 3.739, 2.335], [2.148, 3.117, 3.666], [4.21, 0.354, 0.586], [9.094, 7.981, 4.45], [9.254, 9.13, 1.805], [1.801, 1.753, 6.594], [9.503, 0.821, 0.035], [5.212, 10.256, 8.747], [8.09, 5.41, 3.58], [9.496, 0.763, 3.172], [6.21, 8.001, 10.276], [2.31, 3.705, 0.148]], "Sn": [[4.897, 9.509, 10.535], [10.44, 10.624, 1.551]]}}, "structure_relaxed_by_dft": {"cubic_cell_side_angstrom": 10.815, "positions_angstrom": {"Al": [[7.539, 8.416, 5.442], [6.58, 4.129, 10.153], [2.34, 3.53, 9.126]], "Ge": [[9.667, 6.642, 10.423], [2.202, 0.608, 7.795], [5.973, 2.541, 5.816], [2.239, 10.013, 3.474], [7.727, 0.958, 3.667], [3.585, 2.216, 3.558], [8.156, 10.738, 10.037], [0.461, 6.988, 6.602], [8.877, 7.564, 2.62]], "In": [[4.946, 5.09, 7.318], [10.076, 9.865, 5.109], [8.252, 5.052, 7.259], [10.701, 2.5, 6.821], [2.616, 1.577, 0.398], [9.77, 2.997, 9.773], [3.969, 4.703, 1.346], [2.428, 7.815, 0.992], [5.351, 9.285, 3.28], [3.086, 6.521, 4.145], [8.172, 4.193, 1.926], [0.282, 2.194, 3.506], [4.92, 9.399, 6.832], [10.142, 5.354, 4.35], [6.026, 6.926, 1.199], [5.324, 1.475, 8.622], [0.138, 9.024, 8.814], [7.885, 0.421, 6.835], [6.257, 5.817, 4.531], [3.218, 6.96, 8.946], [0.737, 4.948, 1.396], [7.068, 7.64, 8.451], [5.906, 1.519, 1.223]], "O": [[1.047, 0.028, 9.005], [6.562, 5.158, 8.729], [7.368, 6.75, 6.231], [0.969, 1.276, 1.604], [3.087, 1.797, 9.04], [1.313, 7.204, 8.115], [4.968, 2.993, 7.264], [1.455, 9.463, 1.944], [5.553, 2.713, 10.264], [2.274, 6.009, 2.218], [7.049, 7.814, 2.821], [0.211, 7.794, 10.614], [7.59, 1.077, 8.822], [8.988, 3.227, 7.835], [7.295, 9.195, 7.078], [3.004, 8.782, 10.03], [3.211, 8.66, 3.976], [5.798, 0.79, 6.492], [4.852, 6.005, 2.897], [10.412, 6.552, 2.63], [2.98, 10.081, 6.99], [4.905, 7.388, 7.789], [6.125, 4.86, 0.89], [3.145, 4.887, 8.414], [4.531, 8.574, 1.534], [8.444, 6.608, 0.926], [0.892, 10.772, 4.251], [4.118, 2.644, 1.888], [7.97, 10.22, 4.805], [6.212, 0.282, 3.005], [8.889, 9.309, 9.378], [6.692, 4.241, 5.95], [3.779, 6.337, 0.07], [7.428, 2.324, 2.418], [10.514, 5.077, 10.458], [9.91, 0.55, 6.582], [10.535, 8.598, 6.728], [4.362, 5.73, 5.482], [0.713, 3.015, 8.783], [8.148, 3.622, 10.739], [10.39, 3.393, 5.004], [8.895, 6.634, 8.84], [7.617, 1.979, 5.139], [1.223, 6.598, 5.068], [5.742, 8.51, 5.096], [6.771, 10.587, 0.294], [10.102, 5.687, 6.458], [4.956, 2.805, 4.409], [3.505, 0.435, 3.471], [10.225, 3.732, 2.314], [2.139, 3.142, 3.646], [4.203, 0.356, 0.577], [9.1, 7.982, 4.451], [9.242, 9.12, 1.796], [1.809, 1.765, 6.563], [9.506, 0.815, 0.034], [5.191, 10.253, 8.743], [8.103, 5.433, 3.569], [9.494, 0.763, 3.156], [6.202, 8.0, 10.271], [2.303, 3.702, 0.145]], "Sn": [[4.881, 9.504, 10.532], [10.437, 10.61, 1.554]]}}, "run_times": ["melt and quench on the learned potential PET-MAD-S 1.6 (with VASP's single points, to correct its pressure), 6 runs (98 to 101 atoms): 2,268 to 8,767 s each on 16 vCPUs (AMD EPYC, Intel Xeon).", "r²SCAN+rVV10 relaxation in VASP, 6 runs (98 to 101 atoms): 630 to 1,789 s each on 16 vCPUs (AMD EPYC).", "r²SCAN response to a field in VASP, 4 runs (98 to 101 atoms): 1,297 to 5,086 s each on 16 vCPUs (AMD EPYC, Intel Xeon).", "r²SCAN+rVV10 force constants in VASP, 4 runs (98 to 101 atoms): 1,150 to 1,986 s each on 16 vCPUs (AMD EPYC).", "r²SCAN+rVV10 elastic constants in VASP, 6 runs (98 to 101 atoms): 2,087 to 3,332 s each on 16 vCPUs (AMD EPYC).", "HSE06 levels in VASP, 4 runs (98 to 101 atoms): 205 to 350 s each on 16 vCPUs (AMD EPYC, Intel Xeon).", "r²SCAN optical spectrum in VASP, 4 runs (98 to 101 atoms): 1,322 to 4,182 s each on 16 vCPUs (AMD EPYC)."]}